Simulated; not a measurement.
{"series": "Ions by the loss of NH2 from MMe3(NH2), in the gas", "what_changes": "the central atom, M", "about": "These values are gathered from the members' own records, and the series may have further members that aren't given here. A pair of members is compared in the methods that have both. The methods disagree on it if two put it in opposite orders, each by more than any stated margin, and it's otherwise too close to tell if one is within that margin. Signs are counted likewise. A percentage is null where the mean size is within the margin. Agreement between methods doesn't show that they're right.", "quantities": [{"quantity": "the threshold at 0 K of dissociative attachment, with the electron on what is lost, in eV", "methods_and_checks": ["A threshold is the least energy that an electron has to bring for the parts at rest, with no barrier or resonance calculated, and a negative one means that the step gives out energy. Single points in PySCF, in a triple-zeta basis with diffuse functions (quadruple zeta for CCSD(T)), on ωB97X-D3(BJ) structures, with a shared spin–orbit shift and, unless the value is vertical, zero-point energy. A member may never have been made. Each ion has the lowest form that any start reached. Other isomers weren't searched for, and may lie lower. Thresholds of attachment aren't checked against measurements."], "members": [{"member": "e⁻ + PtMe3(NH2) → PtMe3 + NH2⁻", "ωB97M-V": 1.87, "PBE0-D3(BJ)": 1.95, "r²SCAN-D4": 1.93, "B2GP-PLYP-D3(BJ)": 1.99, "CCSD(T)": 1.94}, {"member": "e⁻ + SiMe3(NH2) → SiMe3 + NH2⁻", "ωB97M-V": 4.05, "PBE0-D3(BJ)": 3.9, "r²SCAN-D4": 3.81, "B2GP-PLYP-D3(BJ)": 3.94, "CCSD(T)": 3.92}, {"member": "e⁻ + GeMe3(NH2) → GeMe3 + NH2⁻", "ωB97M-V": 3.12, "PBE0-D3(BJ)": 3.12, "r²SCAN-D4": 3.02, "B2GP-PLYP-D3(BJ)": 3.13, "CCSD(T)": 3.13}, {"member": "e⁻ + SnMe3(NH2) → SnMe3 + NH2⁻", "ωB97M-V": 2.64, "PBE0-D3(BJ)": 2.64, "r²SCAN-D4": 2.54, "B2GP-PLYP-D3(BJ)": 2.63, "CCSD(T)": 2.63}], "agreement": {"margin": 0.05, "all methods": {"on_each_member's_sign": {"agree": 4, "disagree": 0}, "on_each_pair's_order": {"agree": 6, "disagree": 0}}, "PBE0-D3(BJ) against ωB97M-V": {"on_each_member's_sign": {"agree": 4, "disagree": 0}, "on_each_pair's_order": {"agree": 6, "disagree": 0}, "mean_difference": -0.0175, "mean_absolute_difference_as_percent_of_the_mean_size": 2.0, "mean_absolute_difference_in_changes_between_members_as_percent_of_their_mean_size": 9.8}, "r²SCAN-D4 against ωB97M-V": {"on_each_member's_sign": {"agree": 4, "disagree": 0}, "on_each_pair's_order": {"agree": 6, "disagree": 0}, "mean_difference": -0.095, "mean_absolute_difference_as_percent_of_the_mean_size": 4.3, "mean_absolute_difference_in_changes_between_members_as_percent_of_their_mean_size": 12.8}, "B2GP-PLYP-D3(BJ) against ωB97M-V": {"on_each_member's_sign": {"agree": 4, "disagree": 0}, "on_each_pair's_order": {"agree": 6, "disagree": 0}, "mean_difference": 0.0025, "mean_absolute_difference_as_percent_of_the_mean_size": 2.1, "mean_absolute_difference_in_changes_between_members_as_percent_of_their_mean_size": 10.1}, "CCSD(T) against ωB97M-V": {"on_each_member's_sign": {"agree": 4, "disagree": 0}, "on_each_pair's_order": {"agree": 6, "disagree": 0}, "mean_difference": -0.015, "mean_absolute_difference_as_percent_of_the_mean_size": 1.9, "mean_absolute_difference_in_changes_between_members_as_percent_of_their_mean_size": 8.8}}}, {"quantity": "the threshold at 0 K of dissociative ionisation, in eV", "methods_and_checks": ["A threshold is the least energy that an electron has to bring for the parts at rest, with no barrier or resonance calculated, and a negative one means that the step gives out energy. Single points in PySCF, in a triple-zeta basis with diffuse functions (quadruple zeta for CCSD(T)), on ωB97X-D3(BJ) structures, with a shared spin–orbit shift and, unless the value is vertical, zero-point energy. A member may never have been made. Each ion has the lowest form that any start reached. Other isomers weren't searched for, and may lie lower. The check that follows covers only the members that are marked as within it. On 16 measured thresholds of dissociative ionisation (of halomethanes, three hydrides and three carbonyls), ωB97M-V is off by a mean of 0.25 eV (2.1%), which passes the limit of 3% that was set beforehand, as do its trends."], "members": [{"member": "e⁻ + PtMe3(NH2) → PtMe3⁺ + NH2 + 2 e⁻", "ωB97M-V": 9.12, "PBE0-D3(BJ)": 9.0, "r²SCAN-D4": 8.97, "B2GP-PLYP-D3(BJ)": 9.05, "CCSD(T)": 9.15}, {"member": "e⁻ + SiMe3(NH2) → SiMe3⁺ + NH2 + 2 e⁻", "ωB97M-V": 10.77, "PBE0-D3(BJ)": 10.67, "r²SCAN-D4": 10.63, "B2GP-PLYP-D3(BJ)": 10.74, "CCSD(T)": 10.9}, {"member": "e⁻ + GeMe3(NH2) → GeMe3⁺ + NH2 + 2 e⁻", "ωB97M-V": 10.02, "PBE0-D3(BJ)": 9.93, "r²SCAN-D4": 9.91, "B2GP-PLYP-D3(BJ)": 10.03, "CCSD(T)": 10.18}, {"member": "e⁻ + SnMe3(NH2) → SnMe3⁺ + NH2 + 2 e⁻", "ωB97M-V": 9.61, "PBE0-D3(BJ)": 9.48, "r²SCAN-D4": 9.47, "B2GP-PLYP-D3(BJ)": 9.56, "CCSD(T)": 9.71}], "agreement": {"margin": 0.05, "all methods": {"on_each_member's_sign": {"agree": 4, "disagree": 0}, "on_each_pair's_order": {"agree": 6, "disagree": 0}}, "PBE0-D3(BJ) against ωB97M-V": {"on_each_member's_sign": {"agree": 4, "disagree": 0}, "on_each_pair's_order": {"agree": 6, "disagree": 0}, "mean_difference": -0.11, "mean_absolute_difference_as_percent_of_the_mean_size": 1.1, "mean_absolute_difference_in_changes_between_members_as_percent_of_their_mean_size": 2.6}, "r²SCAN-D4 against ωB97M-V": {"on_each_member's_sign": {"agree": 4, "disagree": 0}, "on_each_pair's_order": {"agree": 6, "disagree": 0}, "mean_difference": -0.135, "mean_absolute_difference_as_percent_of_the_mean_size": 1.4, "mean_absolute_difference_in_changes_between_members_as_percent_of_their_mean_size": 2.2}, "B2GP-PLYP-D3(BJ) against ωB97M-V": {"on_each_member's_sign": {"agree": 4, "disagree": 0}, "on_each_pair's_order": {"agree": 6, "disagree": 0}, "mean_difference": -0.035, "mean_absolute_difference_as_percent_of_the_mean_size": 0.4, "mean_absolute_difference_in_changes_between_members_as_percent_of_their_mean_size": 4.9}, "CCSD(T) against ωB97M-V": {"on_each_member's_sign": {"agree": 4, "disagree": 0}, "on_each_pair's_order": {"agree": 6, "disagree": 0}, "mean_difference": 0.105, "mean_absolute_difference_as_percent_of_the_mean_size": 1.1, "mean_absolute_difference_in_changes_between_members_as_percent_of_their_mean_size": 7.8}}}, {"quantity": "the threshold at 0 K of dissociative attachment, with the electron on what remains, in eV", "methods_and_checks": ["A threshold is the least energy that an electron has to bring for the parts at rest, with no barrier or resonance calculated, and a negative one means that the step gives out energy. Single points in PySCF, in a triple-zeta basis with diffuse functions (quadruple zeta for CCSD(T)), on ωB97X-D3(BJ) structures, with a shared spin–orbit shift and, unless the value is vertical, zero-point energy. A member may never have been made. Each ion has the lowest form that any start reached. Other isomers weren't searched for, and may lie lower. Thresholds of attachment aren't checked against measurements."], "members": [{"member": "e⁻ + PtMe3(NH2) → PtMe3⁻ + NH2", "ωB97M-V": 0.54, "PBE0-D3(BJ)": 0.64, "r²SCAN-D4": 0.71, "B2GP-PLYP-D3(BJ)": 0.67, "CCSD(T)": 0.56}, {"member": "e⁻ + SiMe3(NH2) → SiMe3⁻ + NH2", "ωB97M-V": 3.8, "PBE0-D3(BJ)": 3.72, "r²SCAN-D4": 3.66, "B2GP-PLYP-D3(BJ)": 3.81, "CCSD(T)": 3.73}, {"member": "e⁻ + GeMe3(NH2) → GeMe3⁻ + NH2", "ωB97M-V": 2.57, "PBE0-D3(BJ)": 2.56, "r²SCAN-D4": 2.42, "B2GP-PLYP-D3(BJ)": 2.62, "CCSD(T)": 2.59}, {"member": "e⁻ + SnMe3(NH2) → SnMe3⁻ + NH2", "ωB97M-V": 1.75, "PBE0-D3(BJ)": 1.71, "r²SCAN-D4": 1.56, "B2GP-PLYP-D3(BJ)": 1.71, "CCSD(T)": 1.72}], "agreement": {"margin": 0.05, "all methods": {"on_each_member's_sign": {"agree": 4, "disagree": 0}, "on_each_pair's_order": {"agree": 6, "disagree": 0}}, "PBE0-D3(BJ) against ωB97M-V": {"on_each_member's_sign": {"agree": 4, "disagree": 0}, "on_each_pair's_order": {"agree": 6, "disagree": 0}, "mean_difference": -0.0075, "mean_absolute_difference_as_percent_of_the_mean_size": 2.7, "mean_absolute_difference_in_changes_between_members_as_percent_of_their_mean_size": 5.4}, "r²SCAN-D4 against ωB97M-V": {"on_each_member's_sign": {"agree": 4, "disagree": 0}, "on_each_pair's_order": {"agree": 6, "disagree": 0}, "mean_difference": -0.0775, "mean_absolute_difference_as_percent_of_the_mean_size": 7.5, "mean_absolute_difference_in_changes_between_members_as_percent_of_their_mean_size": 10.3}, "B2GP-PLYP-D3(BJ) against ωB97M-V": {"on_each_member's_sign": {"agree": 4, "disagree": 0}, "on_each_pair's_order": {"agree": 6, "disagree": 0}, "mean_difference": 0.0375, "mean_absolute_difference_as_percent_of_the_mean_size": 2.7, "mean_absolute_difference_in_changes_between_members_as_percent_of_their_mean_size": 5.2}, "CCSD(T) against ωB97M-V": {"on_each_member's_sign": {"agree": 4, "disagree": 0}, "on_each_pair's_order": {"agree": 6, "disagree": 0}, "mean_difference": -0.015, "mean_absolute_difference_as_percent_of_the_mean_size": 1.6, "mean_absolute_difference_in_changes_between_members_as_percent_of_their_mean_size": 3.0}}}]}